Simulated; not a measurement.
{"formula": "YNiAl6", "space_group": "P4/mmm", "property": "Bader charges", "method": {"name": "r²SCAN, with Bader's analysis of the density", "program": "our DFT code", "known_error": "In our tests on over 100 crystals, our DFT code's and VASP's mean charges of an element differed by 0.01 e in the median, and by about 0.3 e at most, in perchlorates, where our DFT code's match a calculation with all the electrons."}, "notes": ["A Bader charge is not an oxidation state: in a salt it's usually smaller, and in an alloy it also counts how the atoms share the space.", "Our own script averages the atoms' charges, and gives any maximum of the density on a bond between two like atoms of a non-metal or metalloid to those atoms.", "Electrons between the atoms, as in an electride, count as an atom's unless the density has a maximum there."], "caution": "Some of these results are doubtful; see the notes after them.", "structure": {"cell": {"a": 4.1, "c": 8.461}, "sites": [["Y", "1a", 0, 0, 0], ["Ni", "1b", 0, 0, 0.5], ["Al", "2h", 0.5, 0.5, 0.1463], ["Al", "4i", 0, 0.5, 0.3415]], "relaxed_in": "r²SCAN", "starting_structure": "a calculated one from the Alexandria database"}, "values": {"mean_charges_e": {"Y": 1.57, "Ni": -3.52, "Al": null}, "mean_basin_volumes_Å3": {"Y": 17.1, "Ni": 29.1, "Al": 15.4}, "electrons_outside_the_atoms_per_formula_unit": null}, "ground_state": {"method": "r²SCAN", "program": "our DFT code", "energy_above_hull_meV_per_atom": 50, "magnetic_order": "none"}, "notes_on_the_results": {"notes": ["The density has maxima away from the nuclei, whose 0.63 electrons per formula unit belong to no atom.", "Some are so faint that a small change of the density could remove them. Al has +0.43 e with them and about +0.33 without, so its charge is not settled.", "The basins leave out 2% of the cell, where the density is under 0.001 electrons per bohr³ or belongs to no atom."]}, "run_times": {"this_property": ["Our DFT code, r²SCAN single point with Bader charges (8 atoms, 576 k-points): 23 s on 4 vCPUs (AMD EPYC)."]}}